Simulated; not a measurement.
{"formula": "BiP", "space_group": "C2/m", "property": "Bader charges", "method": {"name": "r²SCAN+rVV10, with Bader's analysis of the density", "program": "our DFT code", "known_error": "In our tests on over 100 crystals, our DFT code's and VASP's mean charges of an element differed by 0.01 e in the median, and by about 0.3 e at most, in perchlorates, where our DFT code's match a calculation with all the electrons."}, "notes": ["A Bader charge is not an oxidation state: in a salt it's usually smaller, and in an alloy it also counts how the atoms share the space.", "Our own script averages the atoms' charges, and gives any maximum of the density on a bond between two like atoms of a non-metal or metalloid to those atoms.", "Electrons between the atoms, as in an electride, count as an atom's unless the density has a maximum there.", "The values leave out spin–orbit coupling."], "values": {"mean_charges_e": {"Bi": 0.25, "P": -0.25}, "mean_basin_volumes_Å3": {"Bi": 31.9, "P": 22.3}}, "structure": {"cell": {"a": 11.982, "b": 3.263, "c": 5.837, "beta": 108.3}, "sites": [["Bi", "4i", 0.0752, 1, 0.2636], ["P", "4i", 0.2731, 1, 0.1345]], "relaxed_in": "r²SCAN+rVV10", "starting_structure": "a calculated one from the Alexandria database"}, "ground_state": {"method": "r²SCAN+rVV10", "program": "our DFT code", "energy_above_hull_meV_per_atom": 53, "magnetic_order": "none"}, "notes_on_the_results": {"notes": ["The remaining notes are on the crystal's structure and ground state.", "The crystal's relaxation began in space group P-1 with 4 atoms in the primitive cell, and ended within 0.03 Å of the higher symmetry of space group C2/m.", "Spin–orbit coupling takes the ground state's density of states at the Fermi level from 0.13 to 0.17 per eV per atom."]}, "run_times": {"this_property": ["Our DFT code, r²SCAN+rVV10 single point with Bader charges (4 atoms, 2,040 k-points): 42 s on 16 vCPUs (Intel Xeon)."]}}